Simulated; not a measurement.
{"material": "amorphous Zr₅₄La₂₆Al₂₀ oxide", "family": "optical oxide films and glasses", "design": {"base": "Zr", "second": "Al", "second_percent": 20, "third": "La", "third_percent": 26, "fourth": null, "fourth_percent": 0}, "nominal_atomic_percent": {"Al": 7.22, "La": 9.39, "O": 63.9, "Zr": 19.49}, "method": "One cell of this glass, which learned potentials quenched from the melt and DFT then relaxed. One cell's values scatter about the glass's. Springs kept the hot anions from pairing. So fast a quench leaves more disorder than a real glass has, and the composition may really crystallise or unmix. VASP then calculated the cells in r²SCAN+rVV10 at one k-point, without spin. A cell counts as relaxed if no force is over 0.15 eV/Å. A learned potential proposes how the ions follow a strain or a field, and directions in which it slides are pinned. That can leave one cell's modulus a fifth too high. The moduli are Voigt's averages, an upper bound. Neighbours are counted within 1.32 times the cation's usual distance to its three nearest anions, and their means are over the cations. The mean bond length averages each kind of bond's median. The formation energy is from the elements' crystals and molecules, whose runs had their own cutoff and k-meshes, with no correction. The electrons' responses are plain r²SCAN's. The spectrum is of independent electrons on a finer mesh, with the empty bands raised by HSE06's shift. Tauc's line is fitted where α is 30,000 to 200,000 per cm, and no gap is given where it ends well below the cells' lowest transitions. The index is at 633 nm, from ε∞ in a finite field, with that spectrum's dispersion.", "check_against_measurements": {"summary": "Against measurements on dense films and bulk glasses of oxides and oxynitrides, this method's mean error, and its root-mean-square error in a change, were: density 1% low and 5% (45 cases); Young's modulus 18% low and 21% (29 cases); index 1% high and 3% (34 cases); dielectric constant κ 3% low and 37% (76 cases); Tauc gap 13% low and 23% (31 cases, and 1 with no value). Over amorphous materials of all sorts, they were 1% high and 2% for 50 bond lengths, and 1% high and 13% for 53 coordination numbers. No formation energy or thermal conductivity was compared.", "properties": {"density": {"bar": "met", "least_change_taken_as_resolved": "12%"}, "Young's modulus": {"bar": "missed, with an error in a change of 21% (23% among films), against a bar of 11% and 64% for predicting no change", "least_change_taken_as_resolved": "26%"}, "refractive index": {"bar": "missed, with an error in a change of 4.1% among films, against a bar of 3.5% and 19% for predicting no change", "least_change_taken_as_resolved": "7%"}, "dielectric constant κ": {"bar": "missed, with an error in a change of 37% (45% among films), against a bar of 15% and 90% for predicting no change", "least_change_taken_as_resolved": "57%"}, "Tauc gap": {"bar": "missed, with an error in a change of 23%, against a bar of 9% and 39% for predicting no change", "least_change_taken_as_resolved": "26%"}, "mean bond length": {"bar": "missed, with an error in a change of 2.7% among films, against a bar of 2% and 22% for predicting no change", "least_change_taken_as_resolved": "4%"}, "mean coordination number": {"bar": "missed, with an error in a change of 13% (15% among films), against a bar of 10% and 69% for predicting no change", "least_change_taken_as_resolved": "17%"}}}, "known_limit": "In the comparison with measurements, five of nine films with much La or Zr had a calculated κ of 1.6 to 1.8 times the measured one, though two of LaLuO₃ had a third too little. So a rise in κ that comes from adding either may not be real.", "atoms_in_the_cell": {"Al": 7, "La": 9, "O": 62, "Zr": 19}, "density_g_per_cm3": 5.277, "youngs_modulus_gpa": 107.931, "mean_coordination": 6.114, "mean_bond_length_angstrom": 2.208, "formation_energy_ev_per_atom": -3.605, "bulk_modulus_gpa": 88.777, "shear_modulus_gpa": 41.596, "failures": [], "structure_from_the_learned_potential": {"cubic_cell_side_angstrom": 10.939, "positions_angstrom": {"Al": [[7.842, 5.86, 4.088], [2.479, 10.259, 1.466], [5.171, 4.803, 0.156], [6.87, 6.162, 8.561], [5.739, 2.093, 4.433], [3.09, 1.463, 8.998], [3.44, 7.309, 1.03]], "La": [[4.717, 10.631, 6.305], [10.504, 6.793, 1.721], [6.787, 1.444, 9.416], [0.947, 1.067, 4.923], [10.384, 6.952, 8.543], [8.423, 3.535, 6.981], [3.493, 6.677, 8.437], [1.6, 5.262, 4.563], [0.296, 1.645, 1.056]], "O": [[9.896, 9.51, 8.551], [8.795, 4.81, 5.098], [10.698, 4.871, 3.12], [5.596, 3.837, 4.937], [6.521, 8.464, 2.085], [0.805, 0.38, 7.297], [0.615, 7.791, 6.555], [5.868, 6.068, 10.003], [4.89, 6.29, 1.412], [8.741, 7.398, 3.801], [10.671, 4.848, 10.927], [8.208, 6.358, 0.546], [7.26, 1.125, 0.806], [0.628, 9.905, 1.385], [5.639, 5.755, 7.387], [4.935, 3.763, 1.697], [6.289, 3.149, 7.901], [7.378, 7.812, 9.021], [9.947, 10.194, 5.103], [3.042, 4.984, 6.759], [3.463, 2.478, 7.554], [1.197, 3.292, 5.633], [3.578, 6.578, 4.11], [3.225, 10.733, 8.24], [10.428, 0.456, 10.228], [10.632, 1.841, 3.166], [10.601, 2.992, 7.746], [7.186, 9.601, 5.872], [3.285, 4.086, 3.571], [9.493, 2.053, 5.415], [1.362, 5.288, 8.753], [8.893, 7.756, 6.717], [7.572, 2.28, 3.754], [6.283, 6.601, 4.476], [7.129, 4.808, 2.847], [4.322, 10.516, 1.183], [4.115, 8.091, 10.509], [1.557, 8.376, 9.004], [5.485, 1.513, 2.688], [2.09, 3.147, 1.259], [8.945, 3.257, 1.507], [0.827, 7.629, 3.907], [4.527, 1.264, 9.986], [2.343, 10.522, 10.616], [6.42, 1.24, 5.794], [2.215, 0.754, 2.517], [4.812, 9.245, 4.293], [8.418, 0.569, 7.519], [10.397, 7.851, 10.677], [8.846, 2.627, 9.503], [2.161, 10.011, 5.246], [2.913, 8.605, 2.152], [3.713, 4.689, 10.103], [7.461, 10.45, 3.436], [1.716, 2.494, 9.492], [5.948, 10.209, 8.327], [8.411, 5.297, 8.679], [3.956, 1.66, 4.617], [6.437, 9.693, 10.788], [2.015, 6.292, 0.853], [3.442, 8.385, 6.79], [6.695, 3.775, 10.862]], "Zr": [[10.197, 1.081, 8.367], [1.738, 9.415, 7.268], [6.248, 10.575, 1.715], [6.89, 2.867, 1.804], [6.659, 7.586, 0.217], [1.806, 4.525, 10.761], [4.991, 5.264, 3.352], [4.418, 10.087, 9.995], [8.745, 4.338, 10.601], [8.214, 0.504, 5.084], [7.981, 9.336, 7.787], [4.827, 3.931, 6.814], [0.406, 9.563, 10.356], [10.147, 8.245, 5.155], [9.436, 3.356, 3.612], [2.882, 8.436, 4.185], [6.695, 8.572, 4.132], [1.618, 3.573, 7.608], [3.521, 2.325, 2.62]]}}, "structure_relaxed_by_dft": {"cubic_cell_side_angstrom": 10.943, "positions_angstrom": {"Al": [[7.84, 5.868, 4.074], [2.476, 10.267, 1.464], [5.175, 4.793, 0.143], [6.859, 6.174, 8.558], [5.753, 2.098, 4.442], [3.077, 1.46, 8.999], [3.448, 7.307, 1.03]], "La": [[4.723, 10.644, 6.308], [10.542, 6.798, 1.744], [6.79, 1.45, 9.425], [0.959, 1.068, 4.921], [10.392, 6.941, 8.566], [8.409, 3.565, 6.98], [3.488, 6.676, 8.427], [1.618, 5.27, 4.556], [0.284, 1.614, 1.077]], "O": [[9.883, 9.447, 8.596], [8.793, 4.816, 5.079], [10.735, 4.838, 3.111], [5.601, 3.842, 4.918], [6.517, 8.473, 2.089], [0.797, 0.391, 7.314], [0.613, 7.771, 6.571], [5.859, 6.063, 9.998], [4.905, 6.293, 1.402], [8.752, 7.395, 3.792], [10.678, 4.856, 10.924], [8.203, 6.358, 0.546], [7.259, 1.128, 0.817], [0.622, 9.916, 1.376], [5.64, 5.742, 7.377], [4.936, 3.756, 1.678], [6.274, 3.133, 7.894], [7.347, 7.823, 9.028], [9.953, 10.18, 5.115], [3.041, 4.985, 6.737], [3.451, 2.483, 7.562], [1.193, 3.297, 5.62], [3.596, 6.599, 4.089], [3.223, 10.738, 8.232], [10.449, 0.462, 10.212], [10.563, 1.756, 3.183], [10.605, 3.072, 7.749], [7.174, 9.609, 5.877], [3.288, 4.092, 3.551], [9.493, 2.067, 5.454], [1.385, 5.306, 8.759], [8.877, 7.748, 6.713], [7.583, 2.279, 3.76], [6.286, 6.607, 4.473], [7.125, 4.813, 2.842], [4.307, 10.546, 1.195], [4.117, 8.09, 10.513], [1.577, 8.385, 9.005], [5.494, 1.519, 2.71], [2.091, 3.114, 1.249], [8.949, 3.272, 1.515], [0.834, 7.616, 3.91], [4.514, 1.264, 9.987], [2.343, 10.525, 10.617], [6.439, 1.25, 5.8], [2.206, 0.744, 2.544], [4.814, 9.272, 4.276], [8.445, 0.557, 7.55], [10.453, 7.829, 10.7], [8.86, 2.638, 9.505], [2.175, 10.018, 5.257], [2.914, 8.61, 2.135], [3.713, 4.67, 10.101], [7.476, 10.454, 3.437], [1.69, 2.486, 9.48], [5.959, 10.235, 8.337], [8.405, 5.315, 8.684], [3.964, 1.674, 4.634], [6.415, 9.709, 10.801], [2.037, 6.265, 0.883], [3.442, 8.389, 6.79], [6.703, 3.777, 10.862]], "Zr": [[10.207, 1.164, 8.38], [1.737, 9.422, 7.268], [6.239, 10.585, 1.73], [6.893, 2.868, 1.809], [6.648, 7.59, 0.216], [1.806, 4.513, 10.769], [4.997, 5.272, 3.343], [4.421, 10.092, 9.998], [8.748, 4.358, 10.615], [8.228, 0.507, 5.086], [7.98, 9.338, 7.796], [4.824, 3.922, 6.797], [0.407, 9.562, 10.345], [10.148, 8.227, 5.162], [9.446, 3.345, 3.623], [2.89, 8.453, 4.169], [6.698, 8.579, 4.137], [1.625, 3.592, 7.598], [3.523, 2.315, 2.616]]}}, "run_times": ["melt and quench on the learned potential PET-MAD-S 1.6 (with VASP's single points, to correct its pressure), 6 runs (97 atoms): 8,035 to 8,326 s each on 4 vCPUs (AMD EPYC).", "r²SCAN+rVV10 relaxation in VASP, 6 runs (97 atoms): 254 to 1,280 s each on 16 vCPUs (AMD EPYC, Intel Xeon).", "r²SCAN response to a field in VASP, 4 runs (97 atoms): 1,460 to 4,452 s each on 16 vCPUs (AMD EPYC, Intel Xeon).", "r²SCAN+rVV10 force constants in VASP, 4 runs (97 atoms): 611 to 1,697 s each on 16 vCPUs (AMD EPYC, Intel Xeon).", "r²SCAN+rVV10 elastic constants in VASP, 6 runs (97 atoms): 1,027 to 2,046 s each on 16 vCPUs (AMD EPYC, Intel Xeon).", "HSE06 levels in VASP, 4 runs (97 atoms): 192 to 453 s each on 16 vCPUs (AMD EPYC, Intel Xeon).", "r²SCAN optical spectrum in VASP, 4 runs (97 atoms): 702 to 1,482 s each on 16 vCPUs (AMD EPYC)."]}